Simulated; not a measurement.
{"formula": "Sr4Pt3Au", "space_group": "Pmm2", "property": "relaxed structure and formation energy", "method": {"name": "r²SCAN", "program": "our DFT code", "known_error": "On alloys and other crystals with few anions or none in our tests, it missed measured formation enthalpies by 0.05 eV per atom and volumes by 1.5% on average. Its competing phases and elements may have used any of our builds. Put on one zero, their energies agreed within 0.13 meV per atom in nine of ten, but about one magnetic run in fifty ended in another state."}, "notes": ["A learned potential took the relaxation's first steps, and DFT finished it. No distortion of lower symmetry was looked for, except any that an order of spins or orbitals brings, so the crystal may be unstable against one.", "The values with spin–orbit coupling rest on a further run, with no atom moved. All the others leave it out. In our tests on six compounds, our DFT code and VASP differed by 0.01 eV per atom on average in the coupling's effect on the formation energy.", "The hull is built from a list of measured and predicted phases of these elements, in the same method. Most of those were relaxed by a learned potential and then loosely by DFT, which in a few left the potential's cell as it was.", "In our tests the cohesive energies of 22 transition metals missed by 0.4 eV per atom on average, and a compound carries its elements' errors in proportion.", "The states at the Fermi level are averaged over about 0.1 eV.", "A label such as Sr1 counts that element's sites, in the structure's order.", "The formation energy is relative to fcc Sr (ferromagnetic in r²SCAN, unlike the real metal; the moments lower that metal by about 8 meV per Sr atom), fcc Pt and fcc Au.", "Our list of phases has no other structure of this formula, so none was compared."], "values": {"formation_energy_eV_per_atom": -0.877, "energy_above_hull_meV_per_atom": 12, "cohesive_energy_eV_per_atom": 4.33, "band_gap_eV": 0.0, "states_at_fermi_level_per_eV_per_atom": 0.28, "unenhanced_sommerfeld_coefficient_mJ_per_K2_per_mol_of_atoms": 0.65, "density_g_per_cm3": 8.7, "volume_Å3_per_atom": 27.04, "magnetic_order": "none", "formation_energy_with_spin_orbit_eV_per_atom": -0.827, "band_gap_with_spin_orbit_eV": 0.0, "states_at_fermi_level_with_spin_orbit_per_eV_per_atom": 0.29, "dimensions_of_bonding": 3, "is_polar": true, "nearest_neighbours_Å": {"Pt–Au": 2.82, "Pt–Pt": 2.83, "Sr–Pt": 3.12}, "neighbours": {"Sr1": "3 Pt (1 at 3.17 and 2 at 3.24 Å), 4 Au at 3.20 Å and 6 Sr (2 at 4.00 and 4 at 4.01 Å)", "Sr2": "5 Pt (1 at 3.12 and 4 at 3.21 Å), 2 Au at 3.28 Å and 6 Sr (4 at 3.93 and 2 at 4.00 Å)", "Sr3": "7 Pt (4 at 3.18, 2 at 3.20 and 1 at 3.25 Å) and 6 Sr (2 at 3.78 and 4 at 3.93 Å)", "Sr4": "6 Pt (2 at 3.14 and 4 at 3.16 Å), 1 Au at 3.32 Å and 6 Sr (2 at 3.78 and 4 at 4.01 Å)", "Pt1 and Pt2": "2 Pt at 2.83 Å (107° apart) and 7 Sr at 3.12 to 3.20 Å", "Pt3": "2 Au at 2.82 Å (107° apart) and 7 Sr (4 at 3.21, 2 at 3.24 and 1 at 3.25 Å)", "Au": "2 Pt at 2.82 Å (107° apart) and 7 Sr (4 at 3.20, 2 at 3.28 and 1 at 3.32 Å)"}, "lowest_mixture_of_other_formulas": [{"formula": "SrPt", "space_group": "P6_3/mmc", "share_of_atoms": 0.5, "formation_energy_eV_per_atom": -0.902, "structure_is_by_analogy": true}, {"formula": "Sr2PtAu", "space_group": "P2_1/m", "share_of_atoms": 0.5, "formation_energy_eV_per_atom": -0.875, "structure_is_from": "Alexandria"}], "energy_above_that_mixture_meV_per_atom": 12}, "structure": {"cell": {"a": 4.228, "b": 4.538, "c": 11.275}, "sites": [["Sr", "1a", 0, 0, 0], ["Sr", "1b", 0, 0.5, 0.292], ["Sr", "1c", 0.5, 0, 0.506], ["Sr", "1d", 0.5, 0.5, 0.7746], ["Pt", "1a", 0, 0, 0.719], ["Pt", "1b", 0, 0.5, 0.5689], ["Pt", "1c", 0.5, 0, 0.2175], ["Au", "1d", 0.5, 0.5, 0.0691]], "relaxed_in": "r²SCAN", "before_relaxation": {"source": "a calculated one from the Alexandria database", "space_group": "Pmm2", "cell": {"a": 4.25, "b": 4.58, "c": 11.34}, "sites": [["Sr", "1a", 0, 0, 0], ["Sr", "1b", 0, 0.5, 0.2911], ["Sr", "1c", 0.5, 0, 0.5053], ["Sr", "1d", 0.5, 0.5, 0.7744], ["Pt", "1a", 0, 0, 0.7183], ["Pt", "1b", 0, 0.5, 0.5687], ["Pt", "1c", 0.5, 0, 0.2183], ["Au", "1d", 0.5, 0.5, 0.0678]]}}, "notes_on_the_results": {"notes": ["The relaxed crystal is itself among the listed phases, one from Alexandria.", "No lower state came from starting with parallel spins."]}, "run_times": {"relaxation_and_ground_state": ["The learned potential PET-MAD, first guess at the structure, which DFT may not use (8 atoms): 17 s on 4 vCPUs (AMD EPYC).", "Our DFT code, r²SCAN single point, 5 runs (8 atoms): from 16 s (168 k-points, light settings) to 37 s (432 k-points) on 4 vCPUs (AMD EPYC), summing to 2.0 min.", "Our DFT code, r²SCAN relaxation, 2 runs (8 atoms): 13 s (192 k-points, 6 steps) and 21 s (432 k-points, 4 steps) on 16 vCPUs (AMD EPYC).", "Our DFT code, r²SCAN single point with band energies (8 atoms, 210 k-points, bands at 197 k-points): 16 s on 16 vCPUs (AMD EPYC).", "Our DFT code, r²SCAN single point with density of states (8 atoms, 96 k-points, 768-point k-mesh for the density of states): 14 s on 16 vCPUs (AMD EPYC).", "Our DFT code, r²SCAN+SOC single point with density of states (8 atoms, 96 k-points, 768-point k-mesh for the density of states): 39 s on 16 vCPUs (AMD EPYC).", "Together these used 37 vCPU-minutes."]}}